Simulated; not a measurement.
{"formula": "LaY2Ni4In2", "space_group": "C2/m", "property": "relaxed structure and formation energy", "method": {"name": "r²SCAN", "program": "dft", "known_error": "On alloys and other crystals with few anions or none in our tests, it missed measured formation enthalpies by 0.05 eV per atom and volumes by 1.5% on average. Its competing phases and elements may have used any of our builds. Put on one zero, their energies agreed within 0.13 meV per atom in nine of ten, but about one magnetic run in fifty ended in another state."}, "notes": ["A learned potential took the relaxation's first steps, and DFT finished it. No distortion of lower symmetry was looked for, except any that an order of spins or orbitals brings, so the crystal may be unstable against one.", "The hull is built from a list of measured and predicted phases of these elements, in the same method. Most of those were relaxed by a learned potential and then loosely by DFT, which in a few left the potential's cell as it was.", "In our tests the cohesive energies of 22 transition metals missed by 0.4 eV per atom on average, and a compound carries its elements' errors in proportion.", "The states at the Fermi level are averaged over about 0.1 eV.", "A label such as Ni1 counts that element's sites, in the structure's order.", "Our list of phases has no other structure of this formula, so none was compared."], "structure": {"cell": {"a": 9.919, "b": 4.334, "c": 8.429, "beta": 95.26}, "sites": [["La", "2a", 0, 0, 0], ["Y", "4i", 0.3703, 0, 0.6143], ["Ni", "4i", 0.0769, 0, 0.6174], ["Ni", "4i", 0.2627, 0, 0.9185], ["In", "4i", 0.3221, 0, 0.2281]], "relaxed_in": "r²SCAN", "before_relaxation": {"source": "a calculated one from the Open Quantum Materials Database", "space_group": "C2/m", "cell": {"a": 9.891, "b": 4.333, "c": 8.469, "beta": 95.19}, "sites": [["La", "2a", 0, 0, 0], ["Y", "4i", 0.3707, 0, 0.6141], ["Ni", "4i", 0.0768, 0, 0.6181], ["Ni", "4i", 0.2676, 0, 0.918], ["In", "4i", 0.3216, 0, 0.2285]]}}, "values": {"formation_energy_eV_per_atom": -0.435, "energy_above_hull_meV_per_atom": 66, "cohesive_energy_eV_per_atom": 4.39, "band_gap_eV": 0.0, "states_at_fermi_level_per_eV_per_atom": 0.71, "unenhanced_sommerfeld_coefficient_mJ_per_K2_per_mol_of_atoms": 1.68, "density_g_per_cm3": 7.19, "volume_Å3_per_atom": 20.05, "magnetic_order": "none", "dimensions_of_bonding": 3, "is_polar": false, "nearest_neighbours_Å": {"Ni–Ni": 2.39, "Ni–In": 2.6, "La–Ni": 2.76, "Y–Ni": 2.87}, "neighbours": {"La": "8 Ni (2 at 2.76, 4 at 3.23 and 2 at 3.38 Å, the nearest two 180° apart) and 6 In (4 at 3.48 and 2 at 3.57 Å)", "Y": "6 Ni at 2.87 to 3.00 Å, 4 In (1 at 3.21 and 3 at 3.25 Å) and 3 Y (1 at 3.35 and 2 at 3.64 Å)", "Ni1": "2 Ni at 2.39 and 3.00 Å, 2 In at 2.68 Å, 5 Y (1 at 2.91, 2 at 2.98 and 2 at 3.00 Å) and 1 La at 3.38 Å", "Ni2": "3 Ni (2 at 2.59 and 1 at 3.00 Å), 3 In (2 at 2.60 and 1 at 2.62 Å), 3 La (1 at 2.76 and 2 at 3.23 Å) and 1 Y at 2.87 Å", "In": "5 Ni (2 at 2.60, 1 at 2.62 and 2 at 2.68 Å), 4 Y (1 at 3.21 and 3 at 3.25 Å) and 3 La (2 at 3.48 and 1 at 3.57 Å) [distorted icosahedron]"}, "lowest_mixture_of_other_formulas": [{"formula": "Y2Ni2In", "space_group": "Cmmm", "share_of_atoms": 0.397, "formation_energy_eV_per_atom": -0.537, "structure_is_from": "the Materials Project"}, {"formula": "LaNiIn", "space_group": "C2/m", "share_of_atoms": 0.333, "formation_energy_eV_per_atom": -0.543, "structure_is_from": "OQMD"}, {"formula": "Y2Ni7", "space_group": "R-3m", "share_of_atoms": 0.143, "formation_energy_eV_per_atom": -0.335, "structure_is_from": "the Materials Project"}, {"formula": "YNi2In", "space_group": "Pmma", "share_of_atoms": 0.127, "formation_energy_eV_per_atom": -0.466, "structure_is_by_analogy": true}], "energy_above_that_mixture_meV_per_atom": 66}, "notes_on_the_results": {"notes": ["The formation energy is relative to double hcp La, hcp Y (ferromagnetic in r²SCAN, unlike the real metal; the moments lower that metal by about 40 meV per Y atom), ferromagnetic fcc Ni and tetragonal In.", "No lower state came from starting with parallel or opposed spins."]}, "run_times": {"relaxation_and_ground_state": ["The learned potential PET-OMat, first guess at the structure, which DFT may not use (9 atoms): 9 s on 4 vCPUs (AMD EPYC).", "r²SCAN single point, 3 runs (9 atoms): from 14 s (200 k-points, light settings) to 28 s (60 k-points, spin-polarised) on 4 vCPUs (AMD EPYC), summing to 56 s.", "r²SCAN single point, 9 runs: from 11 s to 21 s (both of those: 9 atoms, 200 k-points, spin-polarised, light settings) on 16 vCPUs (AMD EPYC), summing to 2.3 min.", "r²SCAN relaxation (9 atoms, 243 k-points, 5 steps): 17 s on 16 vCPUs (AMD EPYC).", "r²SCAN single point with band energies (9 atoms, 288 k-points, bands at 347 k-points): 16 s on 16 vCPUs (AMD EPYC).", "Together these used 50 vCPU-minutes."]}}